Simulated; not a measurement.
{"material": "amorphous In₄₃Al₂₈Sn₂₁Zn₈ oxide", "family": "amorphous oxide semiconductors", "design": {"base": "In", "second": "Zn", "second_percent": 8, "third": "Al", "third_percent": 28, "fourth": "Sn", "fourth_percent": 21}, "nominal_atomic_percent": {"Al": 10.92, "In": 16.76, "O": 61.01, "Sn": 8.19, "Zn": 3.12}, "method": "One cell of this glass, which learned potentials quenched from the melt and DFT then relaxed. One cell's values scatter about the glass's. Springs kept the hot anions from pairing. So fast a quench leaves more disorder than a real glass has, and the composition may really crystallise or unmix. VASP then calculated the cells in r²SCAN+rVV10 at one k-point, without spin. A cell counts as relaxed if no force is over 0.15 eV/Å. A learned potential proposes how the ions follow a strain or a field, and directions in which it slides are pinned. That can leave one cell's modulus a fifth too high. The moduli are Voigt's averages, an upper bound. Neighbours are counted within 1.32 times the cation's usual distance to its three nearest anions, and their means are over the cations. The mean bond length averages each kind of bond's median. The formation energy is from the elements' crystals and molecules, whose runs had their own cutoff and k-meshes, with no correction. The electrons' responses are plain r²SCAN's. ε∞ is from our DFT code, by perturbation theory on a 3×3×3 mesh, with the cells as VASP had relaxed them. The ions' part of κ is VASP's, with Born charges from a finite field at one k-point. The spectrum is VASP's, of independent electrons on a 3×3×3 mesh, with the empty bands raised by HSE06's shift. Tauc's line is fitted where α is 30,000 to 200,000 per cm, and no gap is given where it ends well below the cells' lowest transitions. The index is at 633 nm, from our DFT code's ε∞, with that spectrum's dispersion.", "check_against_measurements": {"summary": "Against measurements on dense films and bulk glasses of oxides and oxynitrides, this method's mean error, and its root-mean-square error in a change, were: density 1% low and 5% (45 cases); Young's modulus 18% low and 21% (29 cases); index 1% high and 3% (34 cases); dielectric constant κ 3% low and 37% (76 cases); Tauc gap 13% low and 23% (31 cases, and 1 with no value). Over amorphous materials of all sorts, they were 1% high and 2% for 50 bond lengths, and 1% high and 13% for 53 coordination numbers. No formation energy or thermal conductivity was compared. Those cases had ε∞ from VASP's finite field at one k-point, so the index and κ with our DFT code's ε∞ haven't been compared with measurements.", "properties": {"density": {"bar": "met", "least_change_taken_as_resolved": "12%"}, "Young's modulus": {"bar": "missed, with an error in a change of 21% (23% among films), against a bar of 11% and 64% for predicting no change", "least_change_taken_as_resolved": "26%"}, "refractive index": {"bar": "missed, with an error in a change of 4.1% among films, against a bar of 3.5% and 19% for predicting no change", "least_change_taken_as_resolved": "7%"}, "dielectric constant κ": {"bar": "missed, with an error in a change of 37% (45% among films), against a bar of 15% and 90% for predicting no change", "least_change_taken_as_resolved": "57%"}, "mean bond length": {"bar": "missed, with an error in a change of 2.7% among films, against a bar of 2% and 22% for predicting no change", "least_change_taken_as_resolved": "4%"}, "mean coordination number": {"bar": "missed, with an error in a change of 13% (15% among films), against a bar of 10% and 69% for predicting no change", "least_change_taken_as_resolved": "17%"}}}, "atoms_in_the_cell": {"Al": 11, "In": 17, "O": 61, "Sn": 8, "Zn": 3}, "density_g_per_cm3": 5.777, "youngs_modulus_gpa": 115.306, "mean_coordination": 5.154, "mean_bond_length_angstrom": 2.029, "formation_energy_ev_per_atom": -2.153, "static_dielectric_constant": 12.648, "refractive_index": 2.012, "bulk_modulus_gpa": 116.614, "shear_modulus_gpa": 43.179, "electronic_dielectric_constant": 3.879, "hse06_gap_between_levels_at_gamma_ev": 2.623, "failures": [], "structure_from_the_learned_potential": {"cubic_cell_side_angstrom": 10.802, "positions_angstrom": {"Al": [[9.824, 7.819, 7.124], [2.876, 8.94, 3.248], [2.571, 8.755, 6.372], [9.138, 4.823, 2.913], [7.235, 7.202, 9.011], [0.841, 6.865, 4.371], [8.066, 9.446, 0.665], [0.29, 8.403, 1.627], [9.941, 2.172, 8.679], [10.415, 2.391, 0.986], [2.674, 10.126, 0.371]], "In": [[6.739, 5.414, 5.856], [8.528, 7.987, 3.455], [4.101, 5.8, 7.684], [2.826, 1.566, 8.672], [10.112, 0.268, 2.796], [5.817, 10.445, 2.979], [4.298, 6.081, 3.674], [0.339, 10.246, 8.519], [6.004, 8.261, 6.269], [3.856, 3.307, 5.523], [7.257, 1.981, 0.507], [1.847, 7.32, 9.459], [3.963, 4.033, 0.226], [6.663, 2.89, 3.614], [0.779, 5.09, 7.039], [7.069, 5.482, 0.852], [7.775, 10.226, 8.741]], "O": [[2.223, 8.198, 4.695], [0.834, 1.653, 7.943], [8.254, 1.705, 4.436], [4.821, 6.67, 5.619], [8.47, 6.316, 2.223], [8.376, 8.424, 10.036], [10.58, 2.906, 10.165], [2.736, 7.464, 7.574], [6.392, 10.075, 5.051], [3.323, 8.621, 10.537], [0.647, 5.605, 9.036], [5.82, 3.321, 10.317], [5.302, 1.839, 4.993], [10.343, 3.753, 2.093], [9.052, 1.412, 1.42], [7.119, 9.056, 2.147], [7.025, 0.754, 7.143], [9.135, 9.883, 4.143], [6.166, 6.163, 7.871], [0.423, 3.018, 5.054], [2.807, 2.89, 3.604], [1.968, 10.723, 9.714], [2.253, 5.818, 3.714], [3.021, 1.493, 6.385], [9.764, 1.204, 6.417], [0.063, 8.214, 8.56], [4.188, 9.498, 6.452], [10.744, 7.885, 3.244], [9.542, 0.478, 9.142], [2.097, 4.195, 1.22], [4.12, 7.887, 2.497], [1.124, 0.383, 4.069], [6.047, 1.503, 2.205], [8.253, 5.717, 9.983], [3.55, 0.634, 1.102], [6.504, 8.701, 8.197], [7.162, 10.758, 10.686], [8.666, 6.708, 7.775], [5.4, 4.427, 4.372], [10.023, 3.719, 7.487], [4.919, 3.821, 7.324], [7.658, 3.806, 1.903], [1.359, 10.026, 6.691], [2.658, 4.777, 6.414], [9.73, 9.485, 1.367], [3.779, 10.428, 3.602], [0.86, 1.368, 1.694], [4.882, 1.196, 8.316], [2.802, 3.397, 9.465], [6.215, 7.143, 10.624], [1.804, 9.395, 1.85], [7.491, 7.265, 5.108], [8.089, 2.613, 9.211], [8.263, 4.374, 4.44], [9.006, 9.391, 6.934], [10.623, 5.391, 3.889], [0.149, 6.908, 6.057], [0.562, 7.298, 0.348], [3.581, 5.977, 9.942], [7.542, 3.709, 6.844], [4.927, 5.475, 1.6]], "Sn": [[6.282, 2.757, 8.306], [9.223, 3.067, 5.658], [1.265, 4.17, 3.102], [1.031, 1.154, 5.94], [5.023, 0.473, 6.374], [2.564, 1.098, 2.755], [8.279, 0.007, 5.657], [4.423, 7.212, 0.547]], "Zn": [[8.59, 4.756, 8.374], [9.816, 6.973, 9.992], [1.189, 4.222, 10.247]]}}, "structure_relaxed_by_dft": {"cubic_cell_side_angstrom": 10.79, "positions_angstrom": {"Al": [[9.81, 7.807, 7.12], [2.883, 8.94, 3.248], [2.563, 8.741, 6.366], [9.127, 4.814, 2.911], [7.233, 7.184, 8.992], [0.845, 6.871, 4.368], [8.051, 9.422, 0.653], [0.298, 8.421, 1.629], [9.932, 2.184, 8.688], [10.391, 2.387, 0.988], [2.695, 10.123, 0.361]], "In": [[6.751, 5.408, 5.863], [8.521, 7.972, 3.437], [4.102, 5.782, 7.689], [2.828, 1.561, 8.671], [10.078, 0.28, 2.805], [5.797, 10.421, 2.95], [4.312, 6.088, 3.683], [0.324, 10.235, 8.501], [5.99, 8.267, 6.24], [3.854, 3.318, 5.511], [7.233, 1.974, 0.515], [1.862, 7.325, 9.452], [3.958, 4.02, 0.255], [6.658, 2.886, 3.612], [0.765, 5.086, 7.031], [7.064, 5.459, 0.843], [7.749, 10.218, 8.729]], "O": [[2.229, 8.193, 4.687], [0.833, 1.663, 7.94], [8.26, 1.692, 4.402], [4.809, 6.656, 5.638], [8.462, 6.304, 2.208], [8.372, 8.414, 10.005], [10.554, 2.933, 10.165], [2.744, 7.457, 7.571], [6.376, 10.071, 5.022], [3.354, 8.619, 10.534], [0.647, 5.616, 9.028], [5.814, 3.331, 10.308], [5.303, 1.849, 4.982], [10.323, 3.714, 2.133], [9.026, 1.402, 1.41], [7.103, 9.035, 2.132], [7.013, 0.753, 7.122], [9.107, 9.86, 4.129], [6.168, 6.102, 7.907], [0.434, 3.031, 5.055], [2.808, 2.881, 3.604], [1.968, 10.69, 9.692], [2.262, 5.814, 3.727], [3.024, 1.494, 6.369], [9.763, 1.182, 6.38], [0.06, 8.199, 8.552], [4.175, 9.491, 6.428], [10.748, 7.897, 3.24], [9.519, 0.487, 9.13], [2.091, 4.204, 1.242], [4.137, 7.898, 2.504], [1.1, 0.405, 4.061], [6.03, 1.503, 2.207], [8.261, 5.712, 9.976], [3.556, 0.66, 1.084], [6.489, 8.679, 8.171], [7.116, 10.73, 10.68], [8.641, 6.681, 7.734], [5.406, 4.431, 4.37], [10.004, 3.707, 7.479], [4.906, 3.794, 7.32], [7.656, 3.796, 1.91], [1.356, 10.014, 6.676], [2.651, 4.765, 6.427], [9.713, 9.481, 1.359], [3.768, 10.434, 3.599], [0.855, 1.357, 1.667], [4.88, 1.172, 8.314], [2.802, 3.38, 9.486], [6.228, 7.147, 10.621], [1.82, 9.408, 1.85], [7.452, 7.249, 5.068], [8.078, 2.618, 9.205], [8.263, 4.37, 4.44], [8.986, 9.375, 6.919], [10.609, 5.403, 3.884], [0.154, 6.912, 6.05], [0.592, 7.311, 0.357], [3.579, 5.97, 9.952], [7.529, 3.67, 6.819], [4.931, 5.468, 1.611]], "Sn": [[6.274, 2.739, 8.292], [9.219, 3.051, 5.646], [1.264, 4.165, 3.12], [1.04, 1.157, 5.934], [5.004, 0.479, 6.352], [2.549, 1.099, 2.739], [8.259, 0.001, 5.638], [4.441, 7.204, 0.556]], "Zn": [[8.564, 4.735, 8.374], [9.827, 6.954, 9.992], [1.193, 4.235, 10.243]]}}, "run_times": ["r²SCAN response to a field in our DFT code, 4 runs (100 to 103 atoms): 27 to 40 s each on one H100."]}